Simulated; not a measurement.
{"property": "XPS core-level shifts at a defect", "host": "silicon", "formula": "Si", "space_group": "Fd-3m", "defect": "Se on a site of Si next to Se on a site of Si", "symbol": "Se_Si–Se_Si(+2)", "charge": 2, "series": ["Core-level shifts of Se in silicon", "Core-level shifts of the host's atoms around a guest on a site of Si next to Se on a site of Si in silicon"], "method": "Every value is calculated by DFT, and not measured, in the plane-wave PAW program VASP 6.6.1. The cell has 216 sites, on a lattice from r²SCAN in our DFT code, with one mean-value k-point, a cutoff of 320 eV and the PAW files Se_GW and Si_GW. The start is the lowest state of this charge in an earlier search of many sites, shapes and spins, in r²SCAN and HSE06. Its relaxation is in the meta-GGA r²SCAN, as a closed shell. That state's bonds, charges and core levels are used to choose at most three atoms, within 5.5 Å of the defect. On that structure, r²SCAN, the screened hybrid HSE06 and the GGA PBEsol give each one's binding energy as the difference of two total energies (ΔSCF), without and with a whole core hole. Its electron leaves the cell, the valence electrons relax, and the atoms and the other core electrons are held. The hole has no spin, and there is no spin–orbit coupling. Such an energy holds a constant of the PAW file, so only its shift is given, from a reference in the same supercell. Our own code aligns each cell with the perfect one by its far atoms' core levels, and takes out the potential of a charged defect's images, as Kumagai and Oba's point charges (Phys. Rev. B 89, 195205) in the crystal's calculated static permittivity. The warm-ups start from neutral atoms' density, which in a charged cell draws a harmless warning from VASP's mixer (BRMIX).", "definitions": "A positive shift is to a higher binding energy. It's that between two peaks of one sample, with one Fermi level, in the limit of few defects. A defect that moves the Fermi level also moves all the peaks together, which isn't counted. A charged defect's own potential is counted, with no screening by free carriers or by a nearby defect of the other sign. The initial-state part is from the Kohn–Sham core level in the ground state, and the screening part is the rest, which is negative where the electrons screen the hole better than at the reference. The final state is the one that an SCF with a closed shell reached, and there are no satellites, widths or intensities. Few atoms lie beside a dilute defect, so a shift doesn't show that its peak could be seen. A small v is a vacancy.", "lab_check": "This method missed its lab check, whose mark was a mean miss of 25%. On 36 shifts of a host's atom with one or two known bonds changed, r²SCAN's mean miss was 0.63 eV, or 56% of the measured shifts' mean size (59% in HSE06 and 52% in PBEsol). Of the 34 that were measured at 0.3 eV or more, it gave 33 the right sign and 1 almost no shift, but it gave the smaller shift of Si–H in silicon the wrong sign. All are lines of O, C, Si, Ge or As, so no metal's line was checked, and none was measured at a lone defect in a bulk crystal. They are of the same bond at a surface, at an interface or in a film, where its strain, screening and charge differ. Our shift was too large in 13 of the 14 where our defect was charged (mostly O–H), and too small in 15 of the 22 where it was neutral. On 6 shifts between two forms of a guest, mostly in heavily doped or implanted samples, r²SCAN's mean miss was 2.55 eV (89%), with every sign right. Most of that miss is from two shifts in SiO₂ between forms of opposite charge, which it made about 2.5 times too large.", "known_error": "In our tests in r²SCAN, a cell about twice as large moved 35 shifts at 16 charged defects by a mean 0.02 eV (1.5% of their mean size) and at most 0.08, and 12 shifts at 6 neutral ones by a mean 0.04 eV (6%) and at most 0.15, at a deep defect in silicon. A cutoff of 600 eV with harder PAW files for the light elements moved 20 shifts by a mean 0.01 eV (0.7%). Like atoms' core levels in the perfect cells differ by up to 0.04 eV, and mostly by under 0.01, so a shift of under 0.1 eV means little. Searching 61 defects again, with three times the random moves, found a lower state at 7 of their 183 stable charges (4%).", "notes": ["With one k-point, atoms that should be alike beside a deep defect in silicon can differ in their places and shifts, and the most shifted of them is the one given. ", "In our tests on a few gas molecules, the frozen core of this PAW file for Si made Si 2p shifts about 10% larger than all-electron ΔSCF's in PySCF with bonds to F or Cl, and about 20% with bonds to O."], "lines": [{"line": "Se 3d", "atom": "Se1", "which": "the defect's own Se", "neighbours_in_r²SCAN": "3 Si at 2.39 to 2.40 Å", "against": "the line of Se_Si(0) in the same crystal", "note": "With the hole in the reference the far atoms feel only part of the charge that they do of a hole in the perfect crystal (64% in r²SCAN, 72% in HSE06 and 62% in PBEsol). So some charge may have fallen towards that hole, or another final state may lie close by, and this shift is less sure.", "shift_eV": {"r²SCAN": 0.46, "HSE06": 0.49, "PBEsol": 0.41}, "agreement_between_methods": "The three methods agree on the sign. They span 0.08 eV, or 18% of their mean size.", "parts_in_r²SCAN_eV": {"initial_state": 0.14, "screening": 0.32}, "alignment_and_images_included_in_r²SCAN_eV": 0.41, "reference_sites_in_r²SCAN": [{"neighbours": "4 Si at 2.51 to 2.56 Å"}]}, {"line": "Si 2p", "atom": "Si5", "which": "the Si whose bonds the defect changes most, or one of several such, which is on or near a site of its own, 2.4 Å from the nearest part of the defect", "neighbours_in_r²SCAN": "3 Si at 2.32 to 2.36 Å and 1 Se at 2.39 Å", "against": "the line of Si in the perfect crystal", "shift_eV": {"r²SCAN": 1.26, "HSE06": 1.32, "PBEsol": 1.15}, "agreement_between_methods": "The three methods agree on the sign. They span 0.17 eV, or 14% of their mean size.", "parts_in_r²SCAN_eV": {"initial_state": 1.27, "screening": -0.01}, "alignment_and_images_included_in_r²SCAN_eV": 0.42, "reference_sites_in_r²SCAN": [{"neighbours": "4 Si at 2.36 Å"}]}], "structure_in_r²SCAN": {"shape": "One Se lies 0.38 Å from a 4-fold site of Si, with 3 Si at 2.39 to 2.40 Å. One Se lies 0.38 Å from a 4-fold site of Si, with 3 Si at 2.39 to 2.40 Å. Those two atoms are 3.12 Å apart.", "largest_force_eV_per_Å": 0.01, "triplet_above_the_closed_shell_at_this_structure_and_k_point_eV": 0.89, "nearest_and_most_shifted_atoms": {"columns": "atom, x, y and z (Å from the defect's middle), and initial-state shift (eV; Se 3d and Si 2p) from its own site in the perfect crystal, or for one of the defect's own atoms from its reference", "rows": ["Se1 -0.899 0.904 0.899 +0.14", "Se2 0.899 -0.904 -0.899 +0.14", "Si3 2.174 -2.177 0.677 +1.27", "Si4 -0.677 -2.177 -2.173 +1.27", "Si5 0.678 2.177 2.173 +1.27", "Si6 -2.173 2.177 -0.677 +1.27", "Si7 -2.172 -0.680 2.173 +1.27", "Si8 2.173 0.679 -2.173 +1.27", "Si9 -0.729 3.482 3.482 +0.44", "Si10 -3.482 3.482 0.729 +0.44", "Si11 0.730 -3.482 -3.482 +0.44", "Si12 3.483 -3.482 -0.729 +0.44", "Si13 -3.481 0.726 3.481 +0.44", "Si14 3.482 -0.726 -3.482 +0.44", "Si15 3.397 -0.667 2.016 +0.64", "Si16 -2.016 -0.667 -3.397 +0.64", "Si17 0.667 2.018 -3.399 +0.64", "Si18 -3.398 -2.018 0.666 +0.64"]}, "references": {"Se_Si(0)": "One Se lies on a 4-fold site of Si, with 4 Si at 2.51 to 2.56 Å."}, "primitive_cell_Å": ["0.0000 2.7221 -2.7221", "-2.7221 -2.7221 0.0000", "0.0000 2.7221 2.7221"], "supercell_matrix": [[-3, -6, -3], [-3, 0, 3], [-3, 0, -3]], "nearest_image_Å": 16.3}, "run_times": ["r²SCAN relaxation in VASP, with core levels and a triplet's single point, 2 runs (216 atoms): 715 to 917 s each on 16 vCPUs (AMD EPYC).", "r²SCAN relaxation of the perfect cell in VASP, with core levels and Bader charges (216 atoms): 466 s on 16 vCPUs (AMD EPYC).", "r²SCAN single point in VASP, and its Bader charges in critic2 (216 atoms): 447 s on 16 vCPUs (Intel Xeon).", "r²SCAN single points without a core hole and with each, in VASP, from a semilocal warm-up, 3 runs (216 atoms): 488 to 849 s each on 16 vCPUs (AMD EPYC, Intel Xeon).", "HSE06 single point without a core hole, in VASP, from a semilocal warm-up, 3 runs (216 atoms): 1,047 to 1,412 s each on 16 vCPUs (AMD EPYC).", "HSE06 single point with a core hole, in VASP, from a semilocal warm-up, 4 runs (216 atoms): 870 to 1,404 s each on 16 vCPUs (AMD EPYC).", "PBEsol single points without a core hole and with each, in VASP, from a semilocal warm-up, 3 runs (216 atoms): 297 to 593 s each on 16 vCPUs (AMD EPYC).", "PBEsol single point without a core hole, in VASP, from a semilocal warm-up (216 atoms): 156 s on 16 vCPUs (AMD EPYC)."]}